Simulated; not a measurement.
{"formula": "Ba4P2O", "space_group": "Cmce", "property": "Bader charges", "method": {"name": "r²SCAN+rVV10, with Bader's analysis of the density", "program": "our DFT code", "known_error": "In our tests on over 100 crystals, our DFT code's and VASP's mean charges of an element differed by 0.01 e in the median, and by about 0.3 e at most, in perchlorates, where our DFT code's match a calculation with all the electrons."}, "notes": ["A Bader charge is not an oxidation state: in a salt it's usually smaller, and in an alloy it also counts how the atoms share the space.", "Our own script averages the atoms' charges, and gives any maximum of the density on a bond between two like atoms of a non-metal or metalloid to those atoms.", "The remaining notes are on the crystal's structure and ground state.", "The gap in r²SCAN+rVV10 is typically 20 to 30% too narrow, by our tests."], "structure": {"cell": {"a": 7.13, "b": 16.552, "c": 7.447}, "sites": [["Ba", "8e", 0.25, 0.0178, 0.25], ["Ba", "8f", 0, 0.1763, 0.9414], ["P", "8f", 0, 0.1351, 0.5214], ["O", "4a", 0, 0, 0]], "relaxed_in": "r²SCAN+rVV10", "starting_structure": "a calculated one from the Materials Project"}, "values": {"mean_charges_e": {"Ba": 1.33, "P": -1.93, "O": -1.47}, "mean_basin_volumes_Å3": {"Ba": 28.5, "P": 44.9, "O": 15.7}}, "ground_state": {"method": "r²SCAN+rVV10", "program": "our DFT code", "energy_above_hull_meV_per_atom": 0, "magnetic_order": "none"}, "run_times": {"this_property": ["Our DFT code, r²SCAN+rVV10 single point with Bader charges (14 atoms, 96 k-points): 16 s on 4 vCPUs (AMD EPYC)."]}}